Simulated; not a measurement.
{"formula": "La2NiRh2", "space_group": "Cmce", "property": "electric field gradients and quadrupole couplings", "method": {"name": "r²SCAN", "program": "our DFT code", "known_error": "In our tests on 74 crystals, 83 quadrupole couplings of various elements lay typically 10% from the measured ones, and within 25% four times in five, though small ones can be far off."}, "notes": ["The gradients are for atoms at rest. Vzz is the tensor's principal value of largest size. A coupling is the size of eQVzz/h, for the isotope's tabulated quadrupole moment Q (Stone, IAEA, INDC(NDS)-0833, 2021).", "The gradient at Ni is less sure than the known error says. In our repeats of gradients over 0.3 × 10²¹ V/m² that passed our other checks, our DFT code's and VASP's sizes differed by over a quarter at 17 of 48 sites of Ni and 12 of 44 of Ir, against 4% of all others."], "caution": "Some of these results are doubtful; see the notes after them.", "structure": {"cell": {"a": 5.764, "b": 9.436, "c": 7.588}, "sites": [["La", "8f", 0, 0.159, 0.4], ["Ni", "4a", 0, 0, 0], ["Rh", "8e", 0.25, 0.4023, 0.25]], "relaxed_in": "r²SCAN", "starting_structure": "a calculated one, made by putting other elements into a structure from the Materials Project or the Crystallography Open Database and relaxing it with the learned potential PET-OMat"}, "values": {"sites": {"La": {"Vzz_1e21_V_per_m2": 5.96, "asymmetry": 0.78, "Vzz_axis": "along a", "isotope": "139La", "quadrupole_coupling_size_MHz": 29.7, "highest_NQR_line_MHz": 5.95}, "Ni": {"Vzz_1e21_V_per_m2": 3.04, "asymmetry": 0.86, "isotope": "61Ni", "quadrupole_coupling_size_MHz": 11.9, "highest_NQR_line_MHz": 6.66}, "Rh": {"Vzz_1e21_V_per_m2": -13.1, "asymmetry": 0.65}}}, "ground_state": {"method": "r²SCAN", "program": "our DFT code", "energy_above_hull_meV_per_atom": 53, "magnetic_order": "none"}, "notes_on_the_results": {"notes": ["At Ni and Rh, a coarser mesh of k-points may change the gradient by up to a quarter, or by 0.04 × 10²¹ V/m² where it is small.", "Where the asymmetry is near 1, Vzz's sign and axis say little."]}, "run_times": {"this_property": ["Our DFT code, r²SCAN single point with electric field gradients, 2 runs (10 atoms): 22 s (1,008 k-points) and 38 s (1,920 k-points) on 16 vCPUs (AMD EPYC)."]}}